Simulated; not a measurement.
{"formula": "WO3", "space_group": "P2_1/c", "property": "point defect", "of": {"defect": "Sb on W's site"}, "method": {"name": "r²SCAN supercell at one k-point, searched from several starting structures in PBEsol, relaxed in VASP, given its energies by single points in our DFT code, corrected for its size, and set against HSE06's band edges, with VASP's changes of energy in a larger supercell of 160 atoms", "program": "VASP 6.6.1 for the supercells' structures, with our DFT code for their energies, our DFT code for the band edges and the permittivity, and pydefect 0.10.1 for the correction", "known_error": "Twenty-four acceptors' levels were 0.26 eV from measured ones on average, and mostly too deep; formation energies were 0.5 eV off for Schottky and Frenkel pairs, nearly all in halides, and a like calculation of neutral oxygen vacancies was 0.8 eV off; those tests had no larger supercell, with which 21 acceptors' error fell from 0.22 to 0.16 eV. All those tests but the oxygen vacancies' had VASP's energies for the supercells, and not our DFT code's. The cells weren't relaxed again in our DFT code, which would usually change the energies only slightly. A capture's relaxation and emission peak are more sensitive to that."}, "notes": ["Charges from +3 to −1 were calculated, in a supercell of 64 atoms whose images lie 10.4 Å apart. There, at one mean-value k-point, away from Γ, VASP relaxed 53 defect structures with PBEsol, and then, with r²SCAN, the best at each charge that the defect held. A relaxation stops, often at its first step in the second functional, once it is predicted to gain under 4 meV more in the first or 8 meV in the second, and that gain is counted. One that runs out of steps may have up to 50 meV left. The size correction (after Kumagai and Oba) uses a static permittivity of 10 to 60 by axis.", "O₂ is taken as no richer than at 1000 K and 1 bar, and all else is at 0 K.", "Only the nearest neighbours are listed, so longer bonds may be left out. In such a compound of W, HSE06's gap may be too wide as well as too narrow, and the levels' depths err with it. The edges' error also passes into the formation energies of charged states, and of those with a shallow or localised carrier.", "The remaining notes are on the crystal's structure and ground state.", "The gap in r²SCAN is typically 20 to 30% too narrow, by our tests."], "caution": "Some of these results are doubtful; see the notes after them.", "structure": {"cell": {"a": 5.285, "b": 5.193, "c": 7.742, "beta": 91.37}, "sites": [["W", "4e", 0.2458, 0.2351, 0.2139], ["O", "4e", 0.0395, 0.5372, 0.2827], ["O", "4e", 0.2482, 0.1849, 0.4941], ["O", "4e", 0.4687, 0.5315, 0.7173]], "relaxed_in": "r²SCAN", "starting_structure": "a calculated one from the Materials Project"}, "values": {"host_band_gap_eV": 3.09, "stable_charges": null, "transition_levels": [{"charges": "+2/+1", "above_valence_band_eV": null, "below_conduction_band_eV": null}, {"charges": "+1/0", "above_valence_band_eV": null, "below_conduction_band_eV": null}, {"charges": "0/-1", "above_valence_band_eV": 0.97, "below_conduction_band_eV": 2.12}], "formation_energy_with_fermi_level_at_valence_band_top_eV": {"+2": 0.46, "+1": null, "0": 2.12, "-1": 3.1}, "formation_energy_with_fermi_level_in_mid_gap_eV": 1.55, "growth_for_these_energies": {"favours_the_defect": "most", "chemical_potentials_from_elements_at_0_K_eV": {"Sb": -2.3, "W": -5.95}, "in_equilibrium_with": ["O₂ gas at 1000 K and 1 bar", "solid SbO₂ from the Materials Project"]}, "unpaired_electrons": {"+2": 1, "+1": 0, "0": 1, "-1": 0}, "capture_of_a_carrier": {"charge_before": 0, "captures": "electron", "zero_phonon_line_eV": 2.12, "relaxation_energy_eV": null, "mean_phonon_energy_meV": null, "huang_rhys_factor": null, "classical_barrier_to_nonradiative_capture_eV": null, "emission_peak_if_radiative_eV": null, "emission_width_at_300_K_eV": null}}, "ground_state": {"method": "r²SCAN", "program": "our DFT code", "energy_above_hull_meV_per_atom": 0, "magnetic_order": "none"}, "notes_on_the_results": {"notes": ["Aligned by the mean electrostatic potential, HSE06's valence-band top lies 0.68 eV below r²SCAN's, and its conduction-band bottom 0.28 eV above r²SCAN's, whose gap is 2.12 eV with the supercell's settings. These values leave out spin–orbit coupling, which narrows the ground state's gap by 0.02 eV. Unless it is said below, a deep level stays put while those edges move, so its depth changes by that edge's shift.", "The formation energies and levels are from single points in our DFT code with r²SCAN, at the same k-point, on the structures that VASP relaxed: the perfect cell's and the defect's at charges of +3, +2, +1, 0 and −1. The elements' energies are our DFT code's too, as the chemical potentials are. The structures, the spins, the orbitals that decide which states count, the changes in the larger supercell and the relaxation that follows a capture are VASP's. So are r²SCAN's own gap and band edges above.", "With r²SCAN, VASP also relaxed the states that are stable or nearly so in a larger supercell, of 160 atoms whose images lie 13.9 Å apart, and corrected them likewise. That changed their energies by −0.07 eV at +2, +0.10 eV at +1, 0.00 eV at 0 and +0.08 eV at −1. The results include those changes, while the structures, the relaxation that follows a capture and any other state's energy are the first cell's. Counting from the valence-band top, the first cell alone gave (+2/0) at 0.79 eV; (0/−1) at 0.89 eV. Not all of that is settled.", "At a charge of −1, it has 6 O at 1.91 to 2.10 Å, where W had 6 O at 1.75 to 2.18 Å. At a charge of 0, with one unpaired electron and 71% of the atoms' spin on one O, it has 6 O at 1.93 to 2.01 Å, where W had 5 O at 1.75 to 2.00 Å, and lies 0.3 Å off the site. At a charge of +2, with one unpaired electron and 84% of the atoms' spin on two O, it has 6 O at 1.88 to 2.12 Å, where W had 5 O at 1.75 to 2.00 Å, and lies 0.5 Å off the site, and one O atom has moved 1.4 Å off its site.", "At a charge of +1 it or the atoms near it can rearrange, but the best such structure that was found misses being stable by 0.49 eV where it comes nearest: it has 6 O at 1.90 to 2.03 Å, where W had 5 O at 1.75 to 2.00 Å, and lies 0.4 Å off the site, and one O atom has moved 1.1 Å off its site.", "At a charge of 0 the defect can capture an electron from the conduction-band bottom, which frees 2.12 eV. The energy that the atoms then give to phonons is too sensitive to the small forces that were left on the initial structure, so it isn't given, and nor is what follows from it. Any error in HSE06's gap passes into these energies.", "The closed shell at a charge of +1 came out unstable beside a stable open one, from whose structure it wasn't started. So a lower form or spin of it may have been missed, and its energy and levels aren't settled.", "These numbers aren't settled, and are only for information. The charges that came out stable are +2, 0 and −1. With the Fermi level at the valence-band top, the formation energy came out at 1.78 eV at a charge of +1. Counted from the valence-band top, the runs put the level (+2/0) at 0.83 eV.", "With the Fermi level at the valence-band top, the formation energy is 1.59 eV at a charge of +3. By these runs that charge is never stable, and in a larger cell the defect may not keep it."]}, "run_times": {"this_property": ["Our DFT code, r²SCAN single point, 7 runs: from 5 s (16 atoms, 48 k-points) to 97 s (64 atoms, 1 k-point, spin-polarised) on 4 vCPUs, summing to 5.8 min.", "Our DFT code, HSE06 single point with band energies (16 atoms, 48 k-points, bands at 4 k-points): 72 s on 16 vCPUs (Intel Xeon).", "Our DFT code, r²SCAN single point with band energies (16 atoms, 96 k-points, bands at 4 k-points): 7 s on 4 vCPUs (AMD EPYC).", "Our DFT code, r²SCAN DFPT Γ-point phonons, permittivity and Born charges with their ground state (16 atoms, 72 k-points, further k-points of its own for the field's response): 84 s on 16 vCPUs (Intel Xeon).", "pydefect, finite-size charge corrections, 58 runs: 1 to 3 s each on 4 vCPUs, summing to 1.8 min.", "Its runs, timed or not, include those on the perfect crystal, and any on an element, but not those behind its hull of competing phases."]}}